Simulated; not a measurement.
{"formula": "CaRu2Ge2", "space_group": "I4/mmm", "property": "dilute substitutional solute", "of": {"solute": "As"}, "method": {"name": "r²SCAN supercell, relaxed in a fixed cell and corrected for its strain", "program": "dft", "known_error": "In pure non-magnetic metals, plain r²SCAN missed 22 measured heats of solution by 0.13 eV on average and up to 0.5, 32 changes of volume by 0.6 Å³ and up to 3.8, with transition metals' the worst, and 18 bindings with a vacancy by 0.07 eV and up to 0.2, and all three heats at saturation were 0.3 to 0.7 eV too high; no compound was checked."}, "notes": ["One atom of As took the place of one of Ge or Ca or Ru in a supercell of 50 atoms that repeats every 9.5 Å, and the atoms were relaxed in the fixed cell. Each of three unlike sites was calculated."], "caution": "Some of these results are doubtful; see the notes after them.", "structure": {"cell": {"a": 4.259, "c": 9.948}, "sites": [["Ca", "2a", 0, 0, 0], ["Ru", "4d", 0, 0.5, 0.25], ["Ge", "4e", 0, 0, 0.3662]], "relaxed_in": "r²SCAN", "starting_structure": "a calculated one from the Materials Project"}, "values": {"replaces": "Ge", "heat_of_solution_from_its_element_eV": -1.59, "chemical_potential_of_the_replaced_atom_for_that_heat_from_its_element_eV": -1.0, "heat_of_solution_at_saturation_eV": -0.05, "change_of_volume_Å3_per_solute_atom": -0.4}, "ground_state": {"method": "r²SCAN", "program": "dft", "energy_above_hull_meV_per_atom": 0, "magnetic_order": "none"}, "notes_on_the_results": {"notes": ["Its heat of solution on Ge is −1.59 eV, counted from black As (space group Cmce, not its usual form), so dissolving it gives off heat. That is for the growth of the host that favours the solute most, with a chemical potential, counted from the element at 0 K, of −1.00 eV for Ge, in equilibrium with elemental Ru and solid CaRuGe from OQMD. The heat would be 0.79 eV on Ca and 1.21 eV on Ru, in the growth that favours each. So those differences needn't be site preferences. The As prefers the site of Ge to that of Ca by 3.29 eV where the host is grown poorest in Ge, and the site of Ge to that of Ca by 1.93 eV where it is poorest in Ca or Ru. At saturation the heat on Ge is −0.05 eV, with chemical potentials, counted from the elements at 0 K, of −1.02 eV for As and −0.47 eV for Ge, in equilibrium with solid CaRu₂GeAs from OQMD. That heat depends on how stable solid CaRu₂GeAs really is, for which only a predicted structure was used. With little or no cost even then, it may dissolve far beyond the dilute limit, or form a compound that isn't listed.", "With the As on Ge, relaxing moves the nearest atoms: 4 Ru by 0.02 Å inwards; 1 Ge by 0.04 Å outwards. The As stays on the site, and as nearest neighbours has 4 Ru at 2.40 Å and 1 Ge at 2.70 Å. By the cell's stress and the host's bulk modulus, each atom of As would shrink the crystal by 0.4 Å³, or 2% of a mean atom's volume. This state has no moments, and no run started with one on the solute.", "On Ca the As would change the volume by −0.8 Å³, ends 0.92 Å off the site, and has 4 Ru at 2.58 Å and 1 Ge at 2.80 Å. On Ru it would change the volume by +5.4 Å³, and has 4 Ge at 2.51 to 2.75 Å and 2 Ru at 2.76 Å.", "No site between the atoms was calculated. Each cell was relaxed again after the As had been pushed 0.3 Å off its place, so that no symmetry could hold it. That lowered the cell's energy by 1.14 eV for the lone As on Ca, and the results above are for that form. A lower form may still have been missed. Zero-point motion and the entropy of vibrations are left out.", "The remaining notes are on the crystal's structure and ground state.", "Learned potentials relaxed some other structures of this formula and put them higher, and DFT didn't calculate them, so one may still be lower."]}, "run_times": {"this_property": ["Choice of a supercell: 2 s on 16 vCPUs (AMD EPYC).", "r²SCAN single point, 3 runs (5 atoms, 1,800 k-points): 45 to 52 s each on 4 vCPUs (AMD EPYC), summing to 2.5 min.", "r²SCAN single point, 8 runs (50 atoms): from 54 s (18 k-points, spin-polarised) to 5.0 min (180 k-points) on 16 vCPUs, summing to 22 min.", "r²SCAN relaxation in a fixed cell, 10 runs (50 atoms, 18 k-points): from 26 s (4 steps) to 74 s (8 steps) on 16 vCPUs (AMD EPYC), summing to 8.5 min.", "Together these used 8.4 vCPU-hours.", "Its runs, timed or not, include those on the perfect crystal, but not any shared ones behind its elements' energies and its competing phases."]}}